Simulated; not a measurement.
{"formula": "KSr2F6", "space_group": "Immm", "property": "relaxed structure and formation energy", "method": {"name": "r²SCAN", "program": "dft", "known_error": "On oxides and halides in our tests, it missed measured formation enthalpies by 0.07 eV per atom and volumes by 1% on average. Its competing phases and elements may have used any of our builds. Put on one zero, their energies agreed within 0.13 meV per atom in nine of ten, but about one magnetic run in fifty ended in another state."}, "notes": ["A learned potential took the relaxation's first steps, and DFT finished it. No distortion of lower symmetry was looked for, except any that an order of spins or orbitals brings, so the crystal may be unstable against one.", "The hull is built from a list of measured and predicted phases of these elements, in the same method. Most of those were relaxed by a learned potential and then loosely by DFT, which in a few left the potential's cell as it was.", "A label such as F1 counts that element's sites, in the structure's order.", "The formation energy is relative to bcc K, fcc Sr (ferromagnetic in r²SCAN, unlike the real metal; the moments lower that metal by about 8 meV per Sr atom) and F₂ molecules.", "Our list of phases has no other structure of this formula, so none was compared.", "Where the moments lie on non-metals, the gap in r²SCAN can be far narrower than a hybrid functional's.", "r²SCAN can choose the wrong magnetic order, or give one to a crystal that really has none."], "caution": "Some of these results are doubtful; see the notes after them.", "structure": {"cell": {"a": 3.997, "b": 5.881, "c": 13.228}, "sites": [["K", "2a", 0, 0, 0], ["Sr", "4i", 0, 0, 0.3178], ["F", "4h", 0, 0.1666, 0.5], ["F", "8l", 0, 0.2524, 0.1702]], "relaxed_in": "r²SCAN", "before_relaxation": {"source": "a calculated one from the Alexandria database", "space_group": "Immm", "cell": {"a": 4.251, "b": 5.705, "c": 13.25}, "sites": [["K", "2a", 0, 0, 0], ["Sr", "4i", 0, 0, 0.329], ["F", "4h", 0, 0.2076, 0.5], ["F", "8l", 0, 0.258, 0.1752]]}}, "values": {"formation_energy_eV_per_atom": -3.458, "energy_above_hull_meV_per_atom": 51, "cohesive_energy_eV_per_atom": 4.54, "band_gap_eV": 1.01, "gap_is_direct": false, "least_direct_gap_eV": 1.23, "density_g_per_cm3": 3.51, "volume_Å3_per_atom": 17.27, "magnetic_order": "ferromagnetic", "kind_of_order_is_decided_in_this_method": false, "net_moment_μB_per_formula_unit": 1.0, "dimensions_of_bonding": 3, "is_polar": false, "nearest_neighbours_Å": {"F–F": 1.96, "Sr–F": 2.45, "K–F": 2.7}, "neighbours": {"K": "8 F (4 at 2.70 and 4 at 2.80 Å) [distorted KF₈ cube]", "Sr": "8 F (2 at 2.45, 4 at 2.48 and 2 at 2.60 Å) [distorted SrF₈ cube]", "F1": "1 F at 1.96 Å, 2 Sr at 2.60 Å and 2 K at 2.80 Å", "F2": "3 Sr (1 at 2.45 and 2 at 2.48 Å) and 1 K at 2.70 Å"}, "shortest_distances_of_other_pairs_Å": {"Sr–Sr": 3.98, "K–K": 4.0}, "lowest_mixture_of_other_formulas": [{"formula": "SrF2", "space_group": "Fm-3m", "share_of_atoms": 0.667, "formation_energy_eV_per_atom": -4.24, "structure_is_from": "the Materials Project"}, {"formula": "KF2", "space_group": "I4/mmm", "share_of_atoms": 0.333, "formation_energy_eV_per_atom": -2.048, "structure_is_from": "our own calculations"}], "energy_above_that_mixture_meV_per_atom": 51}, "notes_on_the_results": {"notes": ["Another state ties with parallel spins, which are shown by convention.", "The lowest orders that were compared lie within 1 meV per magnetic atom of each other, so in this method the crystal would order only below about 10 K, if at all, unless other pairs of spins couple more strongly.", "Through its 8 F, Sr shares edges with 7 Sr. That count leaves out K.", "The magnetic order is undecided, since the lowest states are too close to rank with confidence.", "The gap depends on the order: in r²SCAN and on the same k-points, another state, with opposed spins and no net moment, has a gap that is 0.10 eV wider.", "The band gap runs from the top of the valence bands at the zone-boundary point k = (0, 0, 1) in the majority spin to the bottom of the conduction bands at the zone-boundary point k = (0, 0.5, 0.5) in the other. The least direct gap within one spin lies at a point near k = (0.12, 0.5, 0.46). Here k is in the reciprocal axes of the conventional cell."]}, "run_times": {"relaxation_and_ground_state": ["The learned potential PET-MAD, first guess at the structure, which DFT may not use (9 atoms): 10 s on 4 vCPUs (AMD EPYC).", "r²SCAN single point, 14 runs: from 8 s (9 atoms, 60 k-points, light settings) to 28 s (9 atoms, 320 k-points, spin-polarised) on 4 vCPUs (Intel Xeon), summing to 3.7 min.", "r²SCAN single point, 2 runs (spin-polarised): 13 s (9 atoms, 432 k-points) and 24 s (18 atoms, 216 k-points) on 16 vCPUs (Intel Xeon).", "r²SCAN relaxation (9 atoms, 243 k-points, spin-polarised, 10 steps): 24 s on 16 vCPUs (Intel Xeon).", "r²SCAN single point (9 atoms, 60 k-points, spin-polarised, light settings): 58 s on 4 vCPUs (Intel Xeon).", "r²SCAN single point with band energies, 3 runs (9 atoms, 432 k-points, spin-polarised): from 10 s (bands at 34 k-points) to 15 s (bands at 42 k-points) on 16 vCPUs (Intel Xeon), summing to 38 s.", "Together these used 46 vCPU-minutes."]}}